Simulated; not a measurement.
{"series": "GaN with 2n Zn on cation sites and n Ta on cation sites, in a cell of 48 formula units, stress-free", "what_changes": "the number n", "about": "These values are gathered from the members' own records, and the series may have further members that aren't given here. A pair of members is compared in the methods that have both. The methods disagree on it if two put it in opposite orders, each by more than any stated margin, and it's otherwise too close to tell if one is within that margin. Signs are counted likewise. A percentage is null where the mean size is within the margin. Agreement between methods doesn't show that they're right.", "quantities": [{"quantity": "the rock salt phase's energy over the wurtzite phase's, in meV per formula unit", "methods_and_checks": ["DFT, from structures that the learned potential PET-MAD proposed. Each semilocal functional has its own relaxations, and any other method is a single point on those of r²SCAN+rVV10. Rock salt's cations are always quasi-random. The nearest checks against measurements follow, for r²SCAN+rVV10. The dopant's share past which rock salt is lower than wurtzite, against where it first appears in films: 33% off on 4 values (mark 25%). This missed our marks. It's 49% against 35 to 40% in AlScN, 37% against 58% in ZnMgO, and 19% against 30% in AlCrN."], "members": [{"member": "n = 0 (Ga48N48)", "r²SCAN+rVV10": 891.3, "r²SCAN": 947.1, "PBEsol": 860.5, "LDA": 880.6, "HSE06": 955.1, "RPA@r²SCAN": 882.7}, {"member": "n = 1 (Ga45Zn2TaN48)", "r²SCAN+rVV10": 830.4, "r²SCAN": 886.1, "PBEsol": 801.2, "LDA": 819.5, "HSE06": 891.9}, {"member": "n = 2 (Ga42Zn4Ta2N48)", "r²SCAN+rVV10": 788.1, "r²SCAN": 843.5, "PBEsol": 759.7, "LDA": 777.1, "HSE06": 847.3}, {"member": "n = 4 (Ga36Zn8Ta4N48)", "r²SCAN+rVV10": 678.1, "r²SCAN": 733.3, "PBEsol": 653.4, "LDA": 667.5, "HSE06": 733.2}, {"member": "n = 8 (Ga24Zn16Ta8N48)", "r²SCAN+rVV10": 459.3, "r²SCAN": 514.8, "PBEsol": 447.0, "LDA": 454.5, "HSE06": 505.4}], "agreement": {"margin": 2.0, "all methods": {"on_each_member's_sign": {"agree": 5, "disagree": 0}, "on_each_pair's_order": {"agree": 10, "disagree": 0}}, "r²SCAN against r²SCAN+rVV10": {"on_each_member's_sign": {"agree": 5, "disagree": 0}, "on_each_pair's_order": {"agree": 10, "disagree": 0}, "mean_difference": 55.5, "mean_absolute_difference_as_percent_of_the_mean_size": 7.6, "mean_absolute_difference_in_changes_between_members_as_percent_of_their_mean_size": 0.1}, "PBEsol against r²SCAN+rVV10": {"on_each_member's_sign": {"agree": 5, "disagree": 0}, "on_each_pair's_order": {"agree": 10, "disagree": 0}, "mean_difference": -25.1, "mean_absolute_difference_as_percent_of_the_mean_size": 3.4, "mean_absolute_difference_in_changes_between_members_as_percent_of_their_mean_size": 4.1}, "LDA against r²SCAN+rVV10": {"on_each_member's_sign": {"agree": 5, "disagree": 0}, "on_each_pair's_order": {"agree": 10, "disagree": 0}, "mean_difference": -9.6, "mean_absolute_difference_as_percent_of_the_mean_size": 1.3, "mean_absolute_difference_in_changes_between_members_as_percent_of_their_mean_size": 1.2}, "HSE06 against r²SCAN+rVV10": {"on_each_member's_sign": {"agree": 5, "disagree": 0}, "on_each_pair's_order": {"agree": 10, "disagree": 0}, "mean_difference": 57.1, "mean_absolute_difference_as_percent_of_the_mean_size": 7.8, "mean_absolute_difference_in_changes_between_members_as_percent_of_their_mean_size": 4.1}}}, {"quantity": "the wurtzite phase's gap, in eV", "methods_and_checks": ["DFT, from structures that the learned potential PET-MAD proposed. Each semilocal functional has its own relaxations, and any other method is a single point on those of r²SCAN+rVV10. The gap counts a defect's level. The nearest checks against measurements follow. The HSE06 gap, against AlScN, AlBN, AlYN and ZnMgO films: 12% off on 13 values (mark 10%); the changes are 39% off; 7 of 8 go the right way. This missed our marks."], "members": [{"member": "n = 0 (Ga48N48)", "r²SCAN+rVV10": 2.37, "r²SCAN": 2.36, "PBEsol": 1.89, "LDA": 2.13, "HSE06": 3.26, "G₀W₀@r²SCAN": 3.6}, {"member": "n = 1 (Ga45Zn2TaN48)", "r²SCAN+rVV10": 2.12, "r²SCAN": 2.12, "PBEsol": 1.66, "LDA": 1.88, "HSE06": 3.04}, {"member": "n = 2 (Ga42Zn4Ta2N48)", "r²SCAN+rVV10": 2.07, "r²SCAN": 2.07, "PBEsol": 1.62, "LDA": 1.83, "HSE06": 2.98}, {"member": "n = 4 (Ga36Zn8Ta4N48)", "r²SCAN+rVV10": 1.67, "r²SCAN": 1.68, "PBEsol": 1.26, "LDA": 1.4, "HSE06": 2.59}, {"member": "n = 8 (Ga24Zn16Ta8N48)", "r²SCAN+rVV10": 1.2, "r²SCAN": 1.22, "PBEsol": 0.85, "LDA": 1.0, "HSE06": 2.07}], "agreement": {"margin": 0.03, "all methods": {"on_each_member's_sign": {"agree": 5, "disagree": 0}, "on_each_pair's_order": {"agree": 10, "disagree": 0}}, "r²SCAN against r²SCAN+rVV10": {"on_each_member's_sign": {"agree": 5, "disagree": 0}, "on_each_pair's_order": {"agree": 10, "disagree": 0}, "mean_difference": 0.004, "mean_absolute_difference_as_percent_of_the_mean_size": 0.4, "mean_absolute_difference_in_changes_between_members_as_percent_of_their_mean_size": 2.5}, "PBEsol against r²SCAN+rVV10": {"on_each_member's_sign": {"agree": 5, "disagree": 0}, "on_each_pair's_order": {"agree": 10, "disagree": 0}, "mean_difference": -0.43, "mean_absolute_difference_as_percent_of_the_mean_size": 22.8, "mean_absolute_difference_in_changes_between_members_as_percent_of_their_mean_size": 11.1}, "LDA against r²SCAN+rVV10": {"on_each_member's_sign": {"agree": 5, "disagree": 0}, "on_each_pair's_order": {"agree": 10, "disagree": 0}, "mean_difference": -0.238, "mean_absolute_difference_as_percent_of_the_mean_size": 12.6, "mean_absolute_difference_in_changes_between_members_as_percent_of_their_mean_size": 5.0}, "HSE06 against r²SCAN+rVV10": {"on_each_member's_sign": {"agree": 5, "disagree": 0}, "on_each_pair's_order": {"agree": 10, "disagree": 0}, "mean_difference": 0.902, "mean_absolute_difference_as_percent_of_the_mean_size": 47.8, "mean_absolute_difference_in_changes_between_members_as_percent_of_their_mean_size": 4.7}}}, {"quantity": "the barrier to uniform reversal by the layered hexagonal structure, in meV per formula unit", "methods_and_checks": ["DFT, from structures that the learned potential PET-MAD proposed. Each semilocal functional has its own relaxations, and any other method is a single point on those of r²SCAN+rVV10. A barrier is its top over the starting state, so it leaves out the larger climb from any lower structure on the way. Barriers have no measured values. The nearest checks against measurements follow, for r²SCAN+rVV10. The steepest slope of a uniform reversal's energy against its polarisation, in stress-free cells, against alloy films' coercive fields: 4.0 times as large on 9 values (mark 50%). This missed our marks. In clamped AlScN it's 6 times. Films switch by nuclei and moving walls. That slope's relative changes, against those of coercive fields: the changes are 39% off; 12 of 14 go the right way. This met our marks."], "members": [{"member": "n = 0 (Ga48N48)", "r²SCAN+rVV10": 490.2, "r²SCAN": 495.4, "PBEsol": 468.1, "LDA": 487.0, "HSE06": 489.7, "RPA@r²SCAN": 488.3}, {"member": "n = 1 (Ga45Zn2TaN48)", "r²SCAN+rVV10": 443.6, "r²SCAN": 449.3, "PBEsol": 422.2, "LDA": 439.1, "HSE06": 443.7}, {"member": "n = 2 (Ga42Zn4Ta2N48)", "r²SCAN+rVV10": 415.3, "r²SCAN": 421.1, "PBEsol": 394.3, "LDA": 409.9, "HSE06": 415.2}, {"member": "n = 4 (Ga36Zn8Ta4N48)", "r²SCAN+rVV10": 372.1, "r²SCAN": 380.4, "PBEsol": 352.2, "LDA": 364.0, "HSE06": 375.1}, {"member": "n = 8 (Ga24Zn16Ta8N48)", "r²SCAN+rVV10": 210.1, "r²SCAN": 220.4, "PBEsol": 196.8, "LDA": 201.5, "HSE06": 212.5}], "agreement": {"margin": 2.0, "all methods": {"on_each_member's_sign": {"agree": 5, "disagree": 0}, "on_each_pair's_order": {"agree": 10, "disagree": 0}}, "r²SCAN against r²SCAN+rVV10": {"on_each_member's_sign": {"agree": 5, "disagree": 0}, "on_each_pair's_order": {"agree": 10, "disagree": 0}, "mean_difference": 7.06, "mean_absolute_difference_as_percent_of_the_mean_size": 1.8, "mean_absolute_difference_in_changes_between_members_as_percent_of_their_mean_size": 2.0}, "PBEsol against r²SCAN+rVV10": {"on_each_member's_sign": {"agree": 5, "disagree": 0}, "on_each_pair's_order": {"agree": 10, "disagree": 0}, "mean_difference": -19.5, "mean_absolute_difference_as_percent_of_the_mean_size": 5.1, "mean_absolute_difference_in_changes_between_members_as_percent_of_their_mean_size": 3.0}, "LDA against r²SCAN+rVV10": {"on_each_member's_sign": {"agree": 5, "disagree": 0}, "on_each_pair's_order": {"agree": 10, "disagree": 0}, "mean_difference": -5.96, "mean_absolute_difference_as_percent_of_the_mean_size": 1.5, "mean_absolute_difference_in_changes_between_members_as_percent_of_their_mean_size": 2.3}, "HSE06 against r²SCAN+rVV10": {"on_each_member's_sign": {"agree": 5, "disagree": 0}, "on_each_pair's_order": {"agree": 10, "disagree": 0}, "mean_difference": 0.98, "mean_absolute_difference_as_percent_of_the_mean_size": 0.3, "mean_absolute_difference_in_changes_between_members_as_percent_of_their_mean_size": 1.5}}}, {"quantity": "the barrier on the lowest free path found, in meV per formula unit", "methods_and_checks": ["DFT, from structures that the learned potential PET-MAD proposed. Each semilocal functional has its own relaxations, and any other method is a single point on those of r²SCAN+rVV10. A barrier is its top over the starting state, so it leaves out the larger climb from any lower structure on the way. On a free path the rows of atoms needn't reverse in step, so its barrier depends on the cell's size. The main method is r²SCAN+rVV10. The other methods have only the saddle that is highest in the main one. Barriers have no measured values. The nearest checks against measurements follow, for r²SCAN+rVV10. The steepest slope of a uniform reversal's energy against its polarisation, in stress-free cells, against alloy films' coercive fields: 4.0 times as large on 9 values (mark 50%). This missed our marks. In clamped AlScN it's 6 times. Films switch by nuclei and moving walls. That slope's relative changes, against those of coercive fields: the changes are 39% off; 12 of 14 go the right way. This met our marks."], "members": [{"member": "n = 0 (Ga48N48)", "r²SCAN+rVV10": 126.2, "r²SCAN": 120.0, "PBEsol": 118.5, "LDA": 126.6, "HSE06": 116.4}, {"member": "n = 1 (Ga45Zn2TaN48)", "r²SCAN+rVV10": 116.5, "r²SCAN": 110.2, "PBEsol": 109.1, "LDA": 117.0, "HSE06": 106.5}, {"member": "n = 2 (Ga42Zn4Ta2N48)", "r²SCAN+rVV10": 114.4, "r²SCAN": 108.2, "PBEsol": 107.2, "LDA": 114.9, "HSE06": 104.6}, {"member": "n = 4 (Ga36Zn8Ta4N48)", "r²SCAN+rVV10": 111.1, "r²SCAN": 104.9, "PBEsol": 104.2, "LDA": 111.6, "HSE06": 100.9}, {"member": "n = 8 (Ga24Zn16Ta8N48)", "r²SCAN+rVV10": 57.8, "r²SCAN": 51.4, "PBEsol": 52.3, "LDA": 58.6, "HSE06": 45.0}], "agreement": {"margin": 2.0, "all methods": {"on_each_member's_sign": {"agree": 5, "disagree": 0}, "on_each_pair's_order": {"agree": 9, "disagree": 0, "too_close_to_tell": 1}}, "r²SCAN against r²SCAN+rVV10": {"on_each_member's_sign": {"agree": 5, "disagree": 0}, "on_each_pair's_order": {"agree": 9, "disagree": 0, "too_close_to_tell": 1}, "mean_difference": -6.26, "mean_absolute_difference_as_percent_of_the_mean_size": 6.0, "mean_absolute_difference_in_changes_between_members_as_percent_of_their_mean_size": 0.4}, "PBEsol against r²SCAN+rVV10": {"on_each_member's_sign": {"agree": 5, "disagree": 0}, "on_each_pair's_order": {"agree": 9, "disagree": 0, "too_close_to_tell": 1}, "mean_difference": -6.94, "mean_absolute_difference_as_percent_of_the_mean_size": 6.6, "mean_absolute_difference_in_changes_between_members_as_percent_of_their_mean_size": 3.4}, "LDA against r²SCAN+rVV10": {"on_each_member's_sign": {"agree": 5, "disagree": 0}, "on_each_pair's_order": {"agree": 10, "disagree": 0}, "mean_difference": 0.54, "mean_absolute_difference_as_percent_of_the_mean_size": 0.5, "mean_absolute_difference_in_changes_between_members_as_percent_of_their_mean_size": 0.6}, "HSE06 against r²SCAN+rVV10": {"on_each_member's_sign": {"agree": 5, "disagree": 0}, "on_each_pair's_order": {"agree": 9, "disagree": 0, "too_close_to_tell": 1}, "mean_difference": -10.5, "mean_absolute_difference_as_percent_of_the_mean_size": 10.0, "mean_absolute_difference_in_changes_between_members_as_percent_of_their_mean_size": 4.5}}}, {"quantity": "the polarisation that reverses by the layered hexagonal structure, in μC/cm²", "methods_and_checks": ["DFT, from structures that the learned potential PET-MAD proposed. Each semilocal functional has its own relaxations, and any other method is a single point on those of r²SCAN+rVV10. The nearest checks against measurements follow, for r²SCAN+rVV10. The polarisation, against the remanent one of AlScN, AlBN, AlYN, AlGdN, GaScN and ZnMgO films: 7% off on 15 values (mark 10%); the changes are 37% off; 6 of 6 go the right way. This met our marks."], "members": [{"member": "n = 0 (Ga48N48)", "r²SCAN+rVV10": 134.2, "r²SCAN": 133.5, "PBEsol": 133.7, "LDA": 136.6}, {"member": "n = 1 (Ga45Zn2TaN48)", "r²SCAN+rVV10": 133.1, "r²SCAN": 132.4, "PBEsol": 132.7, "LDA": 135.5}, {"member": "n = 2 (Ga42Zn4Ta2N48)", "r²SCAN+rVV10": 132.2, "r²SCAN": 131.6, "PBEsol": 131.9, "LDA": 134.7}, {"member": "n = 4 (Ga36Zn8Ta4N48)", "r²SCAN+rVV10": 131.4, "r²SCAN": 130.8, "PBEsol": 131.2, "LDA": 133.9}, {"member": "n = 8 (Ga24Zn16Ta8N48)", "r²SCAN+rVV10": 122.3, "r²SCAN": 120.9, "PBEsol": 121.4, "LDA": 124.7}], "agreement": {"margin": 0.3, "all methods": {"on_each_member's_sign": {"agree": 5, "disagree": 0}, "on_each_pair's_order": {"agree": 10, "disagree": 0}}, "r²SCAN against r²SCAN+rVV10": {"on_each_member's_sign": {"agree": 5, "disagree": 0}, "on_each_pair's_order": {"agree": 10, "disagree": 0}, "mean_difference": -0.8, "mean_absolute_difference_as_percent_of_the_mean_size": 0.6, "mean_absolute_difference_in_changes_between_members_as_percent_of_their_mean_size": 6.7}, "PBEsol against r²SCAN+rVV10": {"on_each_member's_sign": {"agree": 5, "disagree": 0}, "on_each_pair's_order": {"agree": 10, "disagree": 0}, "mean_difference": -0.46, "mean_absolute_difference_as_percent_of_the_mean_size": 0.4, "mean_absolute_difference_in_changes_between_members_as_percent_of_their_mean_size": 6.3}, "LDA against r²SCAN+rVV10": {"on_each_member's_sign": {"agree": 5, "disagree": 0}, "on_each_pair's_order": {"agree": 10, "disagree": 0}, "mean_difference": 2.44, "mean_absolute_difference_as_percent_of_the_mean_size": 1.9, "mean_absolute_difference_in_changes_between_members_as_percent_of_their_mean_size": 1.2}}}]}